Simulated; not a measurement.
{"title": "Selective deposition: a molecule's loss from a full layer of MeSO₃H [methanesulfonic acid] on amorphous Si₃N₄ with 4.3 NH₂ and 4.3 NH per nm², by heat", "notation": "A star marks what is bound to the surface. Where an atom or a bond is called the face's, it may be the layer's.", "scope": "Only a few sorts of loss were searched, and “the by-product” is whatever leaves the layer. The molecule's going back as it came isn't among them. A step that takes a proton of the face's was tried only for a molecule with one nearby. No other isomer of what leaves was searched.", "series": [{"series": "Selective deposition: a molecule's loss from a layer of MeSO₃H [methanesulfonic acid] on each surface, by heat", "what_changes": "the surface"}, {"series": "Selective deposition: a molecule's loss from a layer of each inhibitor on amorphous Si₃N₄ with 4.3 NH₂ and 4.3 NH per nm², by heat", "what_changes": "the inhibitor"}], "method": {"slab": "The slab was cut from a glass that learned NEP potentials quenched from the melt, and that r²SCAN+rVV10 relaxed to zero stress. Its lower part is held, and the cut bonds there are capped with H. The learned PET-MAD-S 1.6 annealed both the glass and the slab's top, and r²SCAN+rVV10 then chose among several forms. It carries a layer of CH₃SO₃ from MeSO₃H, held by O–Si bonds, in place of some of the face's NH₂ (MeSO₃H + NH₂* → CH₃SO₃* + NH₃), with 4 in the cell, or 3.4 per nm². Learned potentials proposed that packing, and it's full by our own criterion. For each sort of loss up to three molecules were tried, from the half that the potential finds better held (or the nearest pairs, for a disulfide), and the easiest is given. A weaker one may go sooner, and the last ones later. For this record DFT relaxed all but the 39 held atoms of the slab's 125 (Si₃₁C₄H₃₂N₄₂S₄O₁₂), in a periodic cell of 10.73 by 10.87 Å at 87° (1.16 nm²) that is 27.5 Å high.", "dft": "Plane-wave PAW DFT, with a cutoff of 540 eV (around which the plane waves fade out), the Γ point alone, Gaussian smearing of 0.01 eV and a dipole correction. Each gas is one molecule in a box, at the same cutoff. Structures were converged on r²SCAN+rVV10's own forces, to 0.03 eV/Å unless a doubt says otherwise, by our optimiser, in which a learned potential only chooses the next point. Each energy is then a single point with a search for lower electronic states, magnetic ones included. The values in HSE06-D3(BJ), optB88-vdW, rev-vdW-DF2 and ωB97M-V are such single points on r²SCAN+rVV10's structures, and not those methods' own minima or saddles.", "search_for_reactions": "The sorts of reaction were chosen by rule, from the molecule's groups and the face's sites. Each was searched with the potential PET-MAD (PET-MAD-S 1.6, learned from r²SCAN without spin), with D3(BJ) added, from many conformers at a few sites of each kind, by climbing from half-made bonds and by driving them. DFT followed the likeliest paths of the likeliest sorts, going by their tops and by how firmly their products are held. A product is its own path's, and a lower one may lie at another site. A saddle has a negative curvature in DFT, and was followed down on both sides. No barrier was searched for between the layer and a path's own start. A lower path, or another reaction altogether, may exist.", "warnings": "The optimiser's points go through the program's interface for dynamics, which can warn of a trajectory's energy whenever the search jumps to an unrelated structure. A real change of electronic state at a given structure shows against its single point, and is then listed as a doubt.", "states": "All of these are r²SCAN+rVV10's, unless a key names another method. An atom's number is its place in the cell, and a bonded neighbour is any atom within about 1.3 times the sum of the covalent radii, which at a saddle can be a mere contact. Energies count from the surface before the step, with any arriving gas far away. An imaginary wavenumber is from DFT's curvature along a direction that the optimiser's model gave, so its size is a lower limit. A slab's gap and edges are those of the whole thin slab at its k-points, surface states and underside included, so they aren't the material's own. Where a molecule has no bound empty level, its LUMO is a state of its box. The dipole is the whole cell's, and is positive where its positive end is on top. Lists of vibrations hold the other atoms still, and so can give a smaller imaginary one. Positions are those of the molecule and the atoms that hold it, with the vacuum along +z."}, "known_errors": ["This method's transition states missed our check against measurements: r²SCAN+rVV10 put 18 of 19, mostly of small molecules on silicon and metals, lower against the gas than experiments do, and was off by 0.38 eV on average (76% of their mean size, or 3.7 decades in a rate at 250 °C), and rev-vdW-DF2 by 0.30 eV (59%). A second check judged r²SCAN+rVV10's mean errors by pass marks that we fixed beforehand. Its measurements are mostly of small molecules, and its desorptions mostly of weakly bound ones, near 200 K. The 55 free-energy barriers to desorption from metals were 22% off, mostly too high, which passes, but is no better than guessing one value for all (rev-vdW-DF2 was 30% off, mostly too low, and misses). Without Au and Ag r²SCAN+rVV10's error is 32%, which would miss. The 31 on bare oxides and graphite were 18% off, which passes (rev-vdW-DF2 was 29% off, and misses). The 20 prefactors of desorption were 1.5 decades off, mostly too high, which only just passes, but is no better than guessing one value for all. The 16 free-energy barriers to a first reaction on metals were 26% off, mostly too low, which misses (rev-vdW-DF2 was 26% off, mostly too low, and misses). The 14 free-energy barriers to a layer's decomposition on metals were 51% off, mostly too high, which misses, and is no better than guessing one value for all (rev-vdW-DF2 was 50% off, and misses). The worst was four times too high, in a perfect layer that left its fragments no free site, and 3 more layers gave no value. The 10 chances that a precursor reacts at a collision were 4.2 decades off, too high in 8, which misses, and is no better than guessing one value for all (rev-vdW-DF2 was 4.0 decades off, too high in 8, and misses). About half of those references are our estimates from the dose that saturates a face, whereas the calculation is for its best site. The 12 chances that H₂ or CH₄ reacts at a collision with a metal were 1.6 decades off, too high in 12, which passes (rev-vdW-DF2 was 1.0 decades off, too high in 10, and passes). The 43 full layers' densities were 27% off, which misses. On metals the outcome was right for 42 of 43 molecules that react on heating, and 18 of 27 that leave whole, which misses. Another 5 of its slowest cases hadn't ended. No rate was checked for a precursor of Mo, Ru or Hf, on a native oxide, or for any precursor on a layer.", "Outside the rates, energies are electronic ones, extrapolated to no smearing, with no zero-point, thermal or entropy terms and no spin–orbit coupling. They hold for this slab and coverage, and the slab's size wasn't varied for this case.", "The layer is one small, perfect patch, and its neighbours' rearranging adds noise to every energy. A molecule beside a gap, a step or an earlier loss may go much sooner. One that has made further bonds to the face or to its neighbours, which this layer leaves out, may go much later.", "These are calculated steps on ideal slabs, and no forecast of whether or where a film grows, even where the methods agree. A rule that we built on such steps called 22 of 50 published cases of selective deposition rightly (44%), where always saying “no selectivity” gets 25.", "The Si₃N₄ slab isn't in its lowest form. The values here count from the slab as it was prepared, unless they say otherwise."], "doubts": ["This is one patch of 1.2 nm² of one glass, whose sites differ from each other and from other patches'. Its top has tetrahedra that share an edge, which may be unusually reactive.", "Some of these results are doubtful; see the notes after them."], "reactions": [{"sort": "leaving with a proton of the face's", "equation": "CH₃O₃S* + H* → MeSO₃H", "reacting_bonds": {"where_the_path's_search_began": "with the proton of an NH bonded to two Si, for the first molecule that was tried", "bonds_to_form": ["H89–O112"], "bonds_to_break": ["N65–H89", "O112–Si64"]}, "outcome": "Two saddles were found on the path.", "doubts": ["Some of these results are doubtful; see the notes after them."], "values": [{"quantity": "energy of the highest saddle, from the surface before it", "eV": {"r²SCAN+rVV10": 3.26, "HSE06-D3(BJ)": 3.3, "optB88-vdW": 3.03, "rev-vdW-DF2": 3.01, "ωB97M-V": 3.28}, "agreement": "The slab's 5 methods with dispersion agree on the sign, and span 0.29 eV, or 9% of r²SCAN+rVV10's value."}, {"quantity": "reaction energy with all the products on the surface, from the surface before it", "eV": {"r²SCAN+rVV10": 3.18, "HSE06-D3(BJ)": 3.22, "optB88-vdW": 2.98, "rev-vdW-DF2": 2.95, "ωB97M-V": 3.24}, "agreement": "The slab's 5 methods with dispersion agree on the sign, and span 0.29 eV, or 9% of r²SCAN+rVV10's value."}, {"quantity": "reaction energy with the by-product in the gas, from the surface before it", "eV": {"r²SCAN+rVV10": 4.32, "HSE06-D3(BJ)": 4.44, "optB88-vdW": 4.24, "rev-vdW-DF2": 4.01, "ωB97M-V": 4.44}, "agreement": "The slab's 5 methods with dispersion agree on the sign, and span 0.43 eV, or 10% of r²SCAN+rVV10's value."}, {"quantity": "desorption energy of the by-product, which includes the surface's relaxation afterwards, with no barrier searched for", "eV": {"r²SCAN+rVV10": 1.14, "HSE06-D3(BJ)": 1.22, "optB88-vdW": 1.26, "rev-vdW-DF2": 1.06, "ωB97M-V": 1.2}, "agreement": "The slab's 5 methods with dispersion agree on the sign, and span 0.20 eV, or 18% of r²SCAN+rVV10's value."}], "states": [{"state": "the path's start", "is": "a minimum", "energy_eV": 0.09, "lengths_Å": {"H89–O112": 2.71, "N65–H89": 1.02, "O112–Si64": 1.68}}, {"state": "saddle 1", "is": "a saddle", "energy_eV": 3.0, "lengths_Å": {"H89–O112": 1.04, "N65–H89": 1.72, "O112–Si64": 1.94}, "angles_deg": {"N65–H89–O112": 121, "Si64–O112–H89": 80}, "imaginary_wavenumber_per_cm": 146, "bonded_neighbours_Å": {"Si64": "N65 1.63, N43 1.65, N55 1.68, O112 1.94", "N65": "Si64 1.63, Si47 1.68", "H89": "O112 1.04", "O112": "H89 1.04, S111 1.68, Si64 1.94"}, "bader_charges_e": {"Si64": 3.19, "N65": -2.29, "H89": 0.64, "O112": -1.34}, "gap_eV": {"r²SCAN+rVV10": 4.08, "HSE06-D3(BJ)": 4.99}, "dipole_e_Å": -0.14}, {"state": "intermediate 1", "is": "a minimum", "energy_eV": 2.99, "lengths_Å": {"H89–O112": 1.0, "N65–H89": 1.96, "O112–Si64": 1.95}}, {"state": "saddle 2", "is": "a saddle", "energy_eV": 3.26, "lengths_Å": {"H89–O112": 0.98, "N65–H89": 3.31, "O112–Si64": 2.5}, "angles_deg": {"N65–H89–O112": 59, "Si64–O112–H89": 120}, "imaginary_wavenumber_per_cm": 72, "bonded_neighbours_Å": {"Si64": "N65 1.61, N43 1.64, N55 1.68", "N65": "Si64 1.61, Si47 1.68", "H89": "O112 0.98", "O112": "H89 0.98, S111 1.64"}, "bader_charges_e": {"Si64": 3.1, "N65": -2.3, "H89": 0.65, "O112": -1.29}, "gap_eV": {"r²SCAN+rVV10": 4.02, "HSE06-D3(BJ)": 4.94}, "dipole_e_Å": -0.21}, {"state": "the path's end", "is": "a minimum", "energy_eV": 3.18, "lengths_Å": {"H89–O112": 1.01, "N65–H89": 3.99, "O112–Si64": 3.18}, "bonded_neighbours_Å": {"Si64": "N65 1.60, N43 1.63, N55 1.67", "N65": "Si64 1.60, Si47 1.69", "H89": "O112 1.01", "O112": "H89 1.01, S111 1.59"}, "bader_charges_e": {"Si64": 3.08, "N65": -2.3, "H89": 0.67, "O112": -1.33}, "gap_eV": {"r²SCAN+rVV10": 3.85, "HSE06-D3(BJ)": 4.8}, "dipole_e_Å": -0.29}, {"state": "the surface after the step", "is": "a minimum", "bonded_neighbours_Å": {"Si64": "N65 1.60, N43 1.63, N55 1.67, Si47 2.56", "N65": "Si64 1.60, Si47 1.69"}, "bader_charges_e": {"Si64": 3.08, "N65": -2.3}, "gap_eV": {"r²SCAN+rVV10": 3.71, "HSE06-D3(BJ)": 4.63}, "band_edges_from_the_vacuum_eV": {"r²SCAN+rVV10": {"highest_filled": -5.69, "lowest_empty": -1.98}, "HSE06-D3(BJ)": {"highest_filled": -6.34, "lowest_empty": -1.71}}, "dipole_e_Å": -0.25}, {"state": "the leaving gas", "is": "a molecule of CH₄SO₃", "lengths_Å": {"H89–O112": 0.97}, "bonded_neighbours_Å": {"H89": "O112 0.97", "O112": "H89 0.97, S111 1.61"}, "bader_charges_e": {"H89": 0.62, "O112": -1.24}, "homo_lumo_gap_eV": {"r²SCAN+rVV10": 7.47, "HSE06-D3(BJ)": 8.05}}], "vibrations_at_its_top": {"method": "r²SCAN+rVV10, harmonic, with imaginary wavenumbers written as negative", "moving_atoms": "CH5NO4SSi", "zero_point_energy_less_the_reactants_eV": -0.05, "wavenumbers_per_cm": [3471, 3335, 3160, 3155, 3048, 1439, 1431, 1385, 1342, 1220, 1156, 1147, 1108, 980, 969, 959, 785, 739, 697, 674, 602, 515, 494, 458, 456, 440, 349, 323, 321, 316, 304, 280, 189, 126, 96, 68, 64, 37, -71]}, "positions_Å": {"saddle 2": "N43 7.04 7.58 11.03; Si47 9.99 5.74 11.50; N55 8.95 8.84 12.41; Si64 8.11 7.39 12.26; N65 8.71 5.94 12.58; H89 5.79 6.38 14.06; C110 8.15 8.14 15.80; S111 6.46 7.71 15.64; O112 6.51 7.04 14.15; O113 6.11 6.66 16.56; O114 5.65 8.89 15.56; H115 8.75 7.24 15.72; H116 8.25 8.60 16.79; H117 8.42 8.87 15.03", "the surface after the step": "N43 7.04 7.58 11.03; Si47 10.00 5.73 11.50; N55 8.97 8.87 12.37; Si64 8.18 7.41 12.17; N65 8.71 5.95 12.57"}, "notes_on_the_results": {"doubts": ["Another proposed path, which might be lower, came to nothing in DFT. It reacted in another way first."]}}], "rates": {"about": "Rates are by transition-state theory, from each named method's energies on r²SCAN+rVV10's structures, with a value for each temperature. The spread is the range of the methods' logarithms. rev-vdW-DF2 and optB88-vdW are close kin, so their agreement shows little. Gases are ideal, with their translation, rigid rotation, symmetry number and spin. Calculated vibrations are r²SCAN+rVV10's harmonic ones, of the whole molecule and of the surface's light atoms that it engages. A small imaginary one counts as real, and any under 50 cm⁻¹ is raised to that. Every site is taken to cover 0.2 nm², to match the calculated one, to ignore its neighbours and to trap each molecule that strikes it while it's empty. Desorption follows from that by detailed balance. “At once” marks a constant over kT/h, about 10¹³ s⁻¹, where this theory fails and no spread is given. A reaction's rate is how fast an unreacted site is converted for good, if that were its only reaction. A layer's group that leaves as a molecule counts as lost only once it's in the gas. Tunnelling, other conformers and a weakly bound molecule's free gliding are left out, so the spread isn't the whole error. These are single steps on an ideal face, and not rates of growth.", "celsius": [150, 250, 350, 450], "reactions": [{"equation": "CH₃O₃S* + H* → MeSO₃H", "vibrations": "calculated", "over_its_transition_state": {"log10_prefactor_per_second_at_250_C": 13.6, "arrhenius_activation_energy_eV_at_250_C": {"r²SCAN+rVV10": 3.24, "rev-vdW-DF2": 3.0, "optB88-vdW": 3.02, "HSE06-D3(BJ)": 3.28, "ωB97M-V": 3.27}, "log10_rate_constant_per_second": {"r²SCAN+rVV10": [-25.0, -17.7, -12.6, -9.0], "rev-vdW-DF2": [-22.1, -15.3, -10.7, -7.3], "optB88-vdW": [-22.3, -15.5, -10.8, -7.4], "HSE06-D3(BJ)": [-25.5, -18.0, -13.0, -9.3], "ωB97M-V": [-25.3, -17.9, -12.8, -9.2], "spread": [3.4, 2.7, 2.3, 2.0]}}, "log10_reverse_rate_constant_per_second": {"r²SCAN+rVV10": [11.6, 11.8, 12.0, 12.1], "rev-vdW-DF2": [11.9, 12.0, 12.1, 12.2], "optB88-vdW": [11.9, 12.1, 12.2, 12.2], "HSE06-D3(BJ)": [11.6, 11.8, 11.9, 12.0], "ωB97M-V": [12.0, 12.1, 12.2, 12.3], "spread": [0.4, 0.3, 0.3, 0.3]}, "desorption_of_its_by_product": {"log10_prefactor_per_second_at_250_C": 17.3, "arrhenius_activation_energy_eV_at_250_C": {"r²SCAN+rVV10": 1.06, "rev-vdW-DF2": 0.98, "optB88-vdW": 1.18, "HSE06-D3(BJ)": 1.14, "ωB97M-V": 1.12}, "log10_rate_constant_per_second": {"r²SCAN+rVV10": [4.6, 7.1, 8.7, 9.9], "rev-vdW-DF2": [5.6, 7.9, 9.4, 10.4], "optB88-vdW": [3.2, 5.9, 7.8, 9.0], "HSE06-D3(BJ)": [3.7, 6.3, 8.0, 9.3], "ωB97M-V": [3.9, 6.5, 8.2, 9.4], "spread": [2.4, 2.0, 1.6, 1.4]}}, "log10_rate_per_site_per_second": {"r²SCAN+rVV10": [-32.0, -22.4, -15.9, -11.2], "rev-vdW-DF2": [-28.3, -19.4, -13.4, -9.1], "optB88-vdW": [-31.0, -21.6, -15.2, -10.6], "HSE06-D3(BJ)": [-33.5, -23.6, -16.9, -12.1], "ωB97M-V": [-33.4, -23.5, -16.8, -12.0], "spread": [5.2, 4.2, 3.5, 3.0]}}]}, "notes_on_the_results": {"doubts": ["The layer is crowded, in that its weakest molecule gains 0.3 eV less than a lone one in r²SCAN+rVV10. Any one molecule's loss can relieve that, so a fast loss may only thin the layer."]}, "run_times": ["r²SCAN+rVV10 relaxation, with the learned potential PET-MAD choosing the steps, 2 runs (116 to 125 atoms): 47 to 80 s each on 16 vCPUs (AMD EPYC).", "r²SCAN+rVV10 single point, with a search for lower electronic states, 8 runs (116 to 125 atoms): 43 to 96 s each on 16 vCPUs (AMD EPYC).", "search for the step's paths with the learned potential PET-MAD and D3(BJ) (125 atoms): 7,166 s on 32 vCPUs (AMD EPYC).", "r²SCAN+rVV10 search for saddles and their ends in the DFT code, with the learned potential PET-MAD choosing the steps (125 atoms): 1,207 s on 16 vCPUs (AMD EPYC).", "r²SCAN+rVV10 relaxation of a molecule in the DFT code, with the learned potential PET-MAD choosing the steps (9 atoms): 29 s on 8 vCPUs (Intel Xeon).", "r²SCAN+rVV10 single point of a molecule in the DFT code, with a search for lower electronic states (9 atoms): 43 s on 8 vCPUs (Intel Xeon).", "rev-vdW-DF2 single point of a molecule in the DFT code, with a search for lower electronic states (9 atoms): 31 s on 8 vCPUs (Intel Xeon).", "optB88-vdW single point of a molecule in the DFT code, with a search for lower electronic states (9 atoms): 34 s on 8 vCPUs (Intel Xeon).", "HSE06-D3(BJ) single point of a molecule in the DFT code, with a search for lower electronic states (9 atoms): 68 s on 8 vCPUs (Intel Xeon).", "ωB97M-V single point of a molecule in the DFT code, with a search for lower electronic states (9 atoms): 88 s on 8 vCPUs (Intel Xeon).", "rev-vdW-DF2 single point, with a search for lower electronic states (125 atoms): 53 s on 16 vCPUs (AMD EPYC).", "optB88-vdW single point, with a search for lower electronic states (125 atoms): 36 s on 16 vCPUs (AMD EPYC).", "HSE06-D3(BJ) single point, with a search for lower electronic states (125 atoms): 12 s on one H200.", "ωB97M-V single point, with a search for lower electronic states (125 atoms): 26 s on one H200.", "rev-vdW-DF2 single points on 4 structures in the DFT code, with a search for lower electronic states (125 atoms): 172 s on 16 vCPUs (AMD EPYC).", "optB88-vdW single points on 4 structures in the DFT code, with a search for lower electronic states (125 atoms): 176 s on 16 vCPUs (AMD EPYC).", "HSE06-D3(BJ) single points on 4 structures in the DFT code, with a search for lower electronic states (125 atoms): 46 s on one H200.", "ωB97M-V single points on 4 structures in the DFT code, with a search for lower electronic states (125 atoms): 91 s on one H200.", "r²SCAN+rVV10 force constants by finite differences in the DFT code, 5 runs (116 to 125 atoms): 85 to 644 s each on 16 vCPUs (AMD EPYC).", "r²SCAN+rVV10 force constants by finite differences in the DFT code (9 atoms): 418 s on 8 vCPUs (Intel Xeon)."]}